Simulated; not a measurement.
{"formula": "PdAu3", "space_group": "I4/mmm", "property": "Mössbauer parameters", "of": {"nucleus": "197Au"}, "method": {"name": "r²SCAN", "program": "dft", "known_error": "Those of linear gold(I) were 11 to 38% too small, and those of square-planar gold(III) up to 1.9 mm/s off, most of all where the measured one is near zero."}, "notes": ["Spin–orbit coupling is left out, which can move the gradients at and beside Au. In our tests it moved some heavy elements' by next to nothing, and Bi's in Bi₂Se₃ by over half."], "structure": {"cell": {"a": 4.129, "c": 7.894}, "sites": [["Pd", "2a", 0, 0, 0], ["Au", "2b", 0, 0, 0.5], ["Au", "4d", 0, 0.5, 0.25]], "relaxed_in": "r²SCAN", "starting_structure": "a calculated one from the Materials Project"}, "values": {"sites": {"Au1": {"isomer_shift_mm_per_s": null, "quadrupole_splitting_mm_per_s": 0.23, "Vzz_1e21_V_per_m2": 2.2, "asymmetry": 0, "Vzz_axis": "along c"}, "Au2": {"isomer_shift_mm_per_s": null, "quadrupole_splitting_mm_per_s": -0.11, "Vzz_1e21_V_per_m2": -1.05, "asymmetry": 0, "Vzz_axis": "along c"}}}, "ground_state": {"method": "r²SCAN", "program": "dft", "energy_above_hull_meV_per_atom": 0, "magnetic_order": "none"}, "notes_on_the_results": {"notes": ["The parameters are for atoms at rest. Velocities are for the γ ray of 77.3 keV. The splitting has the sign of eQVzz, for the ground level's tabulated quadrupole moment Q of +547 mb (Stone, IAEA, INDC(NDS)-0833, 2021). A site's number counts its element's sites in the structure's order.", "At Au1 the isomer shift comes out as −0.48 mm/s.", "At Au2 the isomer shift comes out as −0.26 mm/s.", "By Löwdin's projections in the DFT code, Au1's d orbitals hold 9.76 electrons, and dxy + dx²−y² − (dxz + dyz)/2 − dz² is +0.01, with z along the axis of Vzz; Au2's d orbitals hold 9.76 electrons, and dxy + dx²−y² − (dxz + dyz)/2 − dz² is 0.00, with z along the axis of Vzz. These counts move charge from anions to cations, so they compare only between sites with like neighbours, and to about 0.03 electron. A positive imbalance makes Vzz more positive, but uneven p orbitals, which aren't counted, often outweigh it.", "The isomer shift is against a source in Pt, from the density at the nucleus by a straight line that is fitted to the measured shifts of 12 sites. It misses those by nearly a fifth of their range, so the shift isn't given as a value."]}, "run_times": {"this_property": ["r²SCAN single point with electric field gradients (4 atoms, 16,000 k-points): 2.1 min on 4 vCPUs (Intel Xeon).", "r²SCAN single point with electric field gradients on a coarser k-mesh as a check (4 atoms, 6,400 k-points): 28 s on 4 vCPUs (Intel Xeon).", "r²SCAN single point (4 atoms, 3,456 k-points): 26 s on 4 vCPUs (AMD EPYC).", "Together these used 12 vCPU-minutes."]}}